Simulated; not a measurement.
{"material": "amorphous B₅₂C₃₈Si₁₀ at 2.845 g/cm³", "family": "covalent amorphous films", "design": {"base": "B", "second": "C", "second_percent": 38, "third": "Si", "third_percent": 10, "fourth": null, "fourth_percent": 0, "packing": 105}, "nominal_atomic_percent": {"B": 52.0, "C": 38.0, "Si": 10.0}, "method": "One cell of this glass, which learned potentials quenched from the melt and DFT then relaxed. One cell's values scatter about the glass's. Springs hindered gas molecules from forming while it was hot, and where there is Si they also hinder any O from bonding to C or H. The density is an input. So fast a quench leaves far more dangling bonds than a real film has, and the composition may really crystallise or unmix. VASP then calculated the cells in r²SCAN+rVV10 at one k-point, without spin. A cell counts as relaxed if no force is over 0.15 eV/Å. A learned potential proposes how the ions follow a strain or a field, and directions in which it slides are pinned. That can leave one cell's modulus a fifth too high. The moduli are Voigt's averages, an upper bound. Neighbours are counted within 0.4 Å of the sum of their covalent radii but not across four-membered rings, and their means are over the atoms other than hydrogen. The mean bond length averages each kind of bond's median, and leaves out bonds to hydrogen. The formation energy is from the elements' crystals and molecules, whose runs had their own cutoff and k-meshes, with no correction. The electrons' responses are plain r²SCAN's. The spectrum is of independent electrons on a finer mesh, with the empty bands raised by HSE06's shift. The index is at 633 nm, from ε∞ in a finite field, with that spectrum's dispersion. A defect's absorption can pull a cell's index below √ε∞.", "check_against_measurements": {"summary": "Against measurements on deposited films, at their measured densities, this method's mean error, and its root-mean-square error in a change, were: Young's modulus 15% high and 31% (9 cases, and 4 with no value); index 31% high and 76% (10 cases, and 7 with no value); dielectric constant κ 4% low and 23% (13 cases, and 1 with no value). Over amorphous materials of all sorts, they were 1% high and 2% for 50 bond lengths, and 1% high and 13% for 53 coordination numbers. The index did no better than predicting no change. No formation energy or thermal conductivity was compared.", "properties": {"Young's modulus": {"bar": "missed, with an error in a change of 31%, against a bar of 22% and 143% for predicting no change", "least_change_taken_as_resolved": "37%"}, "dielectric constant κ": {"bar": "missed, with an error in a change of 23%, against a bar of 15% and 40% for predicting no change", "least_change_taken_as_resolved": "27%"}, "mean bond length": {"bar": "missed, with an error in a change of 2.7% among films, against a bar of 2% and 22% for predicting no change", "least_change_taken_as_resolved": "4%"}, "mean coordination number": {"bar": "missed, with an error in a change of 13% (15% among films), against a bar of 10% and 69% for predicting no change", "least_change_taken_as_resolved": "17%"}}, "failed": {"refractive index": "an error in a change of 76%, against a bar of 3.5% and 18% for predicting no change"}}, "atoms_in_the_cell": {"B": 52, "C": 38, "Si": 10}, "density_g_per_cm3": 2.845, "youngs_modulus_gpa": 399.51, "mean_coordination": 4.62, "mean_bond_length_angstrom": 1.708, "formation_energy_ev_per_atom": 0.269, "pressure_gpa": 11.164, "bulk_modulus_gpa": 255.483, "shear_modulus_gpa": 161.174, "hse06_gap_between_levels_at_gamma_ev": 0.923, "failures": ["It gave no response to a field. Its ε∞ was very uneven or far too large, as a level in the gap can make it, and is left out."], "structure_from_the_learned_potential": {"cubic_cell_side_angstrom": 9.119, "positions_angstrom": {"B": [[5.172, 2.949, 4.012], [8.047, 8.935, 0.693], [7.534, 3.676, 8.223], [8.129, 4.227, 0.646], [1.724, 8.767, 1.402], [3.643, 6.518, 7.868], [7.628, 1.746, 4.355], [6.314, 2.15, 0.928], [0.639, 5.749, 2.134], [1.568, 5.957, 0.603], [8.254, 2.275, 6.184], [8.638, 0.167, 8.127], [8.626, 6.317, 7.214], [6.004, 1.658, 4.776], [0.163, 4.469, 6.089], [4.083, 2.212, 5.93], [5.167, 2.226, 8.774], [5.021, 3.513, 0.769], [8.768, 7.596, 8.95], [3.773, 9.096, 3.506], [0.19, 7.985, 1.567], [8.778, 1.382, 0.319], [2.877, 2.358, 0.323], [6.373, 0.512, 6.774], [1.313, 4.676, 8.61], [1.138, 3.217, 4.386], [8.098, 4.845, 3.687], [5.667, 5.527, 3.812], [4.488, 4.852, 5.813], [4.977, 1.204, 3.315], [2.749, 4.202, 2.227], [4.317, 8.454, 6.463], [0.125, 0.568, 1.812], [1.931, 5.666, 6.365], [2.046, 2.572, 1.944], [3.436, 0.467, 7.457], [6.974, 4.313, 5.5], [6.123, 0.787, 1.94], [8.58, 0.727, 5.519], [3.818, 2.636, 2.954], [6.596, 0.473, 3.666], [1.374, 1.279, 0.817], [0.925, 3.872, 2.026], [6.556, 4.591, 1.454], [2.756, 7.593, 5.684], [3.476, 4.125, 7.784], [5.876, 2.872, 7.218], [5.513, 4.984, 9.091], [2.828, 3.671, 4.108], [4.831, 7.681, 3.959], [7.902, 2.939, 3.096], [8.765, 0.895, 3.386]], "C": [[3.382, 5.338, 6.852], [2.828, 1.382, 6.328], [2.293, 2.243, 3.516], [3.666, 3.202, 1.517], [0.394, 4.773, 0.899], [7.304, 3.371, 6.79], [0.849, 1.12, 8.378], [7.911, 0.674, 6.837], [5.502, 1.688, 6.272], [6.82, 5.376, 2.808], [2.947, 7.894, 7.28], [4.438, 6.299, 3.333], [3.783, 8.43, 4.972], [7.119, 5.115, 8.962], [1.171, 7.453, 0.425], [4.099, 3.517, 5.069], [3.144, 8.496, 2.094], [2.287, 3.437, 8.421], [8.279, 6.692, 5.717], [0.137, 3.782, 3.318], [6.577, 8.447, 1.156], [6.348, 8.067, 4.015], [5.828, 5.445, 5.382], [2.28, 5.682, 1.997], [1.856, 6.529, 5.056], [0.727, 5.339, 7.301], [5.762, 8.214, 6.984], [3.938, 1.188, 8.8], [6.73, 3.131, 4.268], [0.502, 0.158, 4.57], [7.372, 3.153, 1.622], [8.358, 5.254, 5.166], [4.91, 3.714, 8.229], [0.555, 2.986, 5.841], [7.651, 6.484, 8.457], [7.846, 2.617, 0.279], [4.63, 6.386, 9.115], [8.994, 7.002, 2.732]], "Si": [[3.802, 6.762, 1.679], [7.125, 7.193, 2.588], [1.491, 8.514, 8.148], [2.796, 5.665, 3.773], [0.321, 7.427, 4.494], [2.239, 0.794, 4.68], [1.565, 2.35, 7.18], [6.533, 7.152, 5.65], [6.093, 7.495, 8.671], [4.408, 0.329, 1.19]]}}, "structure_relaxed_by_dft": {"cubic_cell_side_angstrom": 9.119, "positions_angstrom": {"B": [[5.179, 2.921, 4.063], [8.039, 8.949, 0.694], [7.55, 3.732, 8.213], [8.104, 4.293, 0.673], [1.741, 8.77, 1.416], [3.593, 6.476, 7.874], [7.646, 1.757, 4.414], [6.33, 2.12, 0.88], [0.633, 5.756, 2.095], [1.58, 5.989, 0.583], [8.275, 2.256, 6.166], [8.643, 0.177, 8.14], [8.615, 6.308, 7.175], [6.011, 1.665, 4.817], [0.163, 4.455, 6.075], [4.051, 2.19, 5.946], [5.129, 2.209, 8.769], [5.075, 3.518, 0.787], [8.785, 7.6, 8.974], [3.8, 0.068, 3.479], [0.19, 8.012, 1.614], [8.754, 1.402, 0.326], [2.877, 2.35, 0.32], [6.365, 0.542, 6.762], [1.323, 4.685, 8.61], [1.158, 3.216, 4.397], [8.011, 4.746, 3.691], [5.643, 5.5, 3.822], [4.465, 4.858, 5.823], [5.034, 1.242, 3.344], [2.744, 4.191, 2.184], [4.284, 8.459, 6.407], [0.121, 0.586, 1.829], [1.903, 5.631, 6.355], [2.068, 2.523, 1.952], [3.361, 0.423, 7.511], [6.992, 4.311, 5.481], [6.191, 0.806, 1.956], [8.552, 0.706, 5.525], [3.855, 2.636, 2.967], [6.617, 0.485, 3.693], [1.368, 1.3, 0.827], [0.934, 3.864, 2.015], [6.527, 4.602, 1.454], [2.752, 7.586, 5.644], [3.495, 4.093, 7.756], [5.947, 2.99, 7.12], [5.522, 4.989, 9.056], [2.819, 3.644, 4.126], [4.813, 7.645, 3.972], [7.895, 2.93, 3.095], [8.697, 0.899, 3.387]], "C": [[3.352, 5.312, 6.844], [2.817, 1.354, 6.359], [2.339, 2.187, 3.505], [3.701, 3.186, 1.517], [0.385, 4.759, 0.882], [7.39, 3.382, 6.799], [0.848, 1.149, 8.397], [7.908, 0.651, 6.867], [5.497, 1.765, 6.325], [6.785, 5.344, 2.81], [2.994, 7.833, 7.228], [4.42, 6.277, 3.378], [3.712, 8.519, 4.91], [7.13, 5.156, 8.955], [1.174, 7.473, 0.448], [4.088, 3.507, 5.1], [3.187, 8.53, 2.086], [2.309, 3.442, 8.432], [8.266, 6.681, 5.687], [0.176, 3.729, 3.285], [6.557, 8.448, 1.14], [6.29, 8.07, 3.979], [5.814, 5.427, 5.407], [2.31, 5.691, 1.971], [1.862, 6.507, 5.06], [0.691, 5.312, 7.294], [5.729, 8.249, 6.934], [3.929, 1.164, 8.802], [6.746, 3.171, 4.246], [0.484, 0.129, 4.562], [7.343, 3.151, 1.615], [8.352, 5.222, 5.136], [4.943, 3.691, 8.2], [0.583, 2.983, 5.836], [7.672, 6.535, 8.461], [7.811, 2.636, 0.254], [4.628, 6.386, 9.092], [8.982, 6.979, 2.723]], "Si": [[3.814, 6.754, 1.688], [7.111, 7.154, 2.595], [1.576, 8.55, 8.16], [2.758, 5.623, 3.766], [0.325, 7.403, 4.488], [2.159, 0.82, 4.743], [1.587, 2.374, 7.179], [6.512, 7.14, 5.642], [6.069, 7.527, 8.628], [4.484, 0.339, 1.189]]}}, "run_times": ["melt and quenches on learned NEPs in LAMMPS, and an anneal on PET-MAD-S 1.6, 6 runs (100 atoms): 4,253 to 4,502 s each on 4 vCPUs (AMD EPYC).", "r²SCAN+rVV10 relaxation in VASP, 6 runs (100 atoms): 346 to 631 s each on 16 vCPUs (AMD EPYC, Intel Xeon).", "r²SCAN response to a field in VASP, 4 runs (100 atoms): 470 to 754 s each on 16 vCPUs (AMD EPYC, Intel Xeon).", "r²SCAN+rVV10 force constants in VASP, 4 runs (100 atoms): 359 to 436 s each on 16 vCPUs (AMD EPYC, Intel Xeon).", "r²SCAN+rVV10 elastic constants in VASP, 5 runs (100 atoms): 335 to 1,087 s each on 16 vCPUs (AMD EPYC, Intel Xeon).", "HSE06 levels in VASP, 4 runs (100 atoms): 33 to 59 s each on 16 vCPUs (AMD EPYC, Intel Xeon).", "r²SCAN optical spectrum in VASP, 4 runs (100 atoms): 114 to 365 s each on 16 vCPUs (AMD EPYC, Intel Xeon).", "r²SCAN+rVV10 elastic constants in VASP, with no result: 223 s on 16 vCPUs (AMD EPYC)."]}